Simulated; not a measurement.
{"formula": "Mg3Ag6In2", "space_group": "C2/m", "property": "optical response and colour of a metal", "method": {"name": "r²SCAN", "program": "dft", "known_error": "In our tests on 21 metals, its reflectance near 633 nm missed the measured one by 4 percentage points in the median, but by 19 to 28 in copper, TiN and AuAl₂, and in an earlier test by 38 in VN."}, "notes": ["The spectrum is that of independent particles, without local fields or spin–orbit coupling. The free electrons' damping isn't calculated, but taken as 0.1 eV. The transitions between bands are smeared by 0.1 eV, and their lifetimes, which would smooth peaks and dips, are left out.", "A reflectance is a flat surface's at normal incidence, and the colour is that of its mirror reflection in daylight. They and ε are means over polarisations. The film is free-standing and has that mean ε, and the sunlight is AM1.5G. The sphere is far smaller than the wavelength, and a value for a range is a mean over photon energy. The dip is the lowest clear local minimum from 390 to 750 nm, and its place is only rough.", "r²SCAN puts the filled d bands of Ag too high, so any transitions from them begin too low, in a true metal by some tenths of an eV.", "The lowest plasmon is taken as the first energy at which ε₁ rises through zero with an ε₂ under 2, or under 5 if that zero is sharp. The strongest peak of energy loss can lie far higher. Over 8 eV ε₁ often grazes zero, so the plasmon can be many eV wide, and another zero could have counted. Its energy hasn't been tested against measurement."], "values": {"unscreened_plasma_energy_of_free_electrons_eV": 6.3, "least_unscreened_plasma_energy_over_polarisations_eV": 5.81, "polarisation_of_plasmon_and_onset": "in the direction in which the crystal conducts best", "lowest_plasmon_eV": 9.45, "interband_onset_eV": null, "reflectance_percent": {"450 nm": 73, "550 nm": 70, "633 nm": 66, "650 nm": 64}, "permittivity_at_633_nm": {"ε1": -11, "ε2": 24}, "dip_in_reflectance": {"wavelength_nm": 720, "reflectance_percent": 63}, "interband_ε2": {"0.5 eV": 93, "0.75 eV": 58, "1 eV": 28, "1.25 eV": 17, "1.5 eV": 16, "2 eV": 23, "3 eV": 8.6, "5 eV": 2.3}, "plasmonic_quality_−ε1/ε2_at_633_nm": 0.46, "colour_CIELAB": {"L*": 87, "a*": -2, "b*": -3, "C*": 3}, "sunlight_absorbed_by_an_opaque_piece_percent": 25, "daylight_through_a_10_nm_film_percent": 18, "width_of_hyperbolic_range_eV": 0.0, "absorption_of_a_small_sphere_in_water_um2_per_um3": {"400 to 700 nm": 12, "700 to 1350 nm": 4.4}, "mean_interband_ε2_from_800_to_2500_nm": 37}, "structure": {"cell": {"a": 5.989, "b": 7.753, "c": 9.181, "beta": 98.85}, "sites": [["Mg", "2a", 0, 0, 0], ["Mg", "4i", 0.2077, 0, 0.3379], ["Ag", "4h", 0, 0.2527, 0.5], ["Ag", "8j", 0.1083, 0.2996, 0.8663], ["In", "4i", 0.281, 0, 0.6907]], "relaxed_in": "r²SCAN", "starting_structure": "a calculated one from the Alexandria database"}, "ground_state": {"method": "r²SCAN", "program": "dft", "energy_above_hull_meV_per_atom": 64, "magnetic_order": "none"}, "notes_on_the_results": {"notes": ["The free electrons' plasma energy is 6.30 eV (6.5 along a, 6.5 along b and 5.8 perpendicular to the ab plane). The plasmon is given for light polarised in the direction in which the crystal conducts best. With the transitions between bands, the lowest plasmon lies at 9.45 eV, where that polarisation's ε₁ rises through zero and ε₂, with the free electrons' part, is 1.2.", "Up to 8 eV, the mean ε₂ of the transitions between bands has a local peak of 24 at 1.9 eV. For light polarised in the direction in which the crystal conducts best, the ε₂ of the transitions between bands is already over 1 at 0.3 eV, the lowest energy that is looked at, so no onset is given. A clear window, in which it stays under 1 just above the plasmon, is looked for only where the plasmon lies under 5 eV.", "At 633 nm, by axis, ε is −17 + 26i at 19° from c, −15 + 27i along b and −1.8 + 20i at 10° from a. Depending on the polarisation, the reflectance runs from 56 to 71%, a contrast of 16 points by the unrounded values.", "Between 0.5 and 5 eV, a small sphere of it in water absorbs with its most prominent peak at 4.79 eV, where its cross-section for each volume is 209 μm² per μm³ and ε is −3.2 + 2.3i for the polarisation that absorbs most. The sphere's plasmon needs ε₁ near −3.5 and a small ε₂."]}, "run_times": {"this_property": ["r²SCAN single point with independent-particle optics (11 atoms, 288 k-points, 144-point k-mesh for the optics, 149 bands, k·p interpolation between the k-points): 35 s on 16 vCPUs (AMD EPYC)."]}}